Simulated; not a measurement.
{"formula": "K3Zn2NiF9", "space_group": "P-3m1", "property": "electric field gradients and quadrupole couplings", "method": {"name": "r²SCAN+U (U = 2.4 eV on Ni)", "program": "our DFT code", "known_error": "In our tests on 74 crystals, none a known magnet or with a U, 83 quadrupole couplings lay typically 10% from the measured ones, but small ones can be far off, and in four salts with nearly degenerate d orbitals Fe's Mössbauer splittings were mostly 1.6 to 3 times too large."}, "notes": ["The gradients are for atoms at rest. Vzz is the tensor's principal value of largest size. A coupling is the size of eQVzz/h, for the isotope's tabulated quadrupole moment Q (Stone, IAEA, INDC(NDS)-0833, 2021). A site's number counts its element's sites in the structure's order.", "The gradient at Ni is less sure than the known error says. In our repeats of gradients over 0.3 × 10²¹ V/m² that passed our other checks, our DFT code's and VASP's sizes differed by over a quarter at 17 of 48 sites of Ni and 12 of 44 of Ir, against 4% of all others.", "The gradients are those of the magnetic state, whose order, uneven filling of the orbitals or slight distortion can give a site a gradient or an asymmetry that the structure's symmetry forbids. Where it makes a site's atoms differ, the largest is given. An NQR line leaves out the hyperfine field of that order, which would split it.", "The remaining notes are on the crystal's structure and ground state.", "In our tests on five chlorides and bromides, the gap in r²SCAN with a U was up to 1.5 eV too narrow. We have tested no fluoride, whose gap may be several eV too narrow.", "r²SCAN+U can choose the wrong magnetic order, or give one to a crystal that really has none."], "values": {"sites": {"K1": {"Vzz_1e21_V_per_m2": -0.037, "asymmetry": 0.01, "isotope": "39K", "quadrupole_coupling_size_MHz": 0.054, "highest_NQR_line_MHz": 0.027}, "K2": {"Vzz_1e21_V_per_m2": 0.02, "asymmetry": 0.01, "isotope": "39K", "quadrupole_coupling_size_MHz": 0.03, "highest_NQR_line_MHz": 0.015}, "Zn": {"Vzz_1e21_V_per_m2": -0.022, "asymmetry": 0.43, "Vzz_axis": "along c", "isotope": "67Zn", "quadrupole_coupling_size_MHz": 0.066, "highest_NQR_line_MHz": 0.019}, "Ni": {"Vzz_1e21_V_per_m2": 0.012, "asymmetry": 0.29, "isotope": "61Ni", "quadrupole_coupling_size_MHz": 0.048, "highest_NQR_line_MHz": 0.024}, "F1": {"Vzz_1e21_V_per_m2": 9.37, "asymmetry": 0.0}, "F2": {"Vzz_1e21_V_per_m2": 9.91, "asymmetry": 0.0}}}, "structure": {"cell": {"a": 5.705, "c": 6.988}, "sites": [["K", "1a", 0, 0, 0], ["K", "2d", "1/3", "2/3", 0.3343], ["Zn", "2d", "1/3", "2/3", 0.8325], ["Ni", "1b", 0, 0, 0.5], ["F", "3e", 0.5, 0, 0], ["F", "6i", 0.166, 0.834, 0.6656]], "relaxed_in": "r²SCAN+U (U = 2.4 eV on Ni)", "starting_structure": "a calculated one from the Alexandria database"}, "ground_state": {"method": "r²SCAN+U", "program": "our DFT code", "energy_above_hull_meV_per_atom": 2, "magnetic_order": "antiferromagnetic"}, "run_times": {"this_property": ["Our DFT code, r²SCAN+U single point with electric field gradients (30 atoms, 144 k-points, spin-polarised): 42 s on 16 vCPUs (AMD EPYC)."]}}